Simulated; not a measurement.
{"formula": "Y4MgRh", "space_group": "F-43m", "property": "magnetic moments under pressure", "method": {"name": "r²SCAN, from cells of slightly less and more volume with the shape and atoms relaxed, at 0 K", "program": "dft", "known_error": "In our tests of r²SCAN on three strongly magnetic metals, the net moment's fall with pressure was within 12% of the measured one in two of them, but three times too small in YFe₂, and in 29 crystals whose d ln m/d ln V was 1 or more, another meta-GGA found no magnetic order in half, and typically differed by a factor of two in the rest."}, "caution": "The crystal's structure or ground state is in some doubt; see the notes after the results.", "values": {"log_moment_slope_with_log_volume": 10.6, "hydrostatic_bulk_modulus_GPa": 54.1}, "structure": {"cell": {"a": 13.79}, "sites": [["Y", "16e", 0.0957, 0.0957, 0.0957], ["Y", "24f", 0.314, 0, 0], ["Y", "24g", 0.5622, 0.25, 0.25], ["Mg", "16e", 0.3289, 0.3289, 0.3289], ["Rh", "16e", 0.8912, 0.8912, 0.8912]], "relaxed_in": "r²SCAN", "starting_structure": "a calculated one from the Materials Project"}, "ground_state": {"method": "r²SCAN", "program": "dft", "energy_above_hull_meV_per_atom": 0, "magnetic_order": "ferromagnetic", "kind_of_order_is_decided_in_this_method": false}, "notes_on_the_results": {"notes": ["With 2% less and more volume (steps of 0.02 in ln V), and the shape and atoms relaxed, in the same magnetic order, the pressure changes by +1.11 and −1.05 GPa, which is a bulk modulus of 54.1 GPa.", "The integral of the spin density's size, which is 0.12 μB per atom, changes by −25.44% when squeezed and by +16.90% when stretched, so d ln m/d ln V is 10.58. The net moment changes by −0.150 and +0.100 μB per formula unit.", "The remaining notes are on the crystal's structure and ground state.", "The magnetic order is undecided, since the lowest states are too close to rank with confidence. DFT often gives a metal weak moments that the real one lacks, so this one's may not be real."]}, "run_times": {"this_property": ["r²SCAN relaxation in a fixed cell, 3 runs (24 atoms, 5×5×5 k-mesh, spin-polarised): from 94 s (4 steps) to 2.1 min (2 steps) on 16 vCPUs, summing to 5.5 min."]}}